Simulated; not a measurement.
{"formula": "Na6HfO5", "space_group": "I4mm", "property": "refractive index and optical absorption", "method": {"name": "r²SCAN by independent particles, moved to HSE06's gap, without excitons, local fields, phonons or spin–orbit coupling", "program": "dft", "known_error": "In our tests on 54 crystals with direct gaps over 1.2 eV, it missed the refractive index measured below the gap by 3% on average, while Abbe numbers were about a quarter too high, and absorption near the edge was often only half the measured."}, "notes": ["The remaining notes are on the crystal's structure and ground state.", "The gap in r²SCAN is typically 20 to 30% too narrow, by our tests."], "values": {"refractive_index_at_long_wavelengths": 1.69, "electronic_permittivity": 2.86, "refractive_index_at_589_nm": 1.72, "refractive_index_at_589_nm_by_polarisation": {"across c": 1.72, "along c": 1.71}, "birefringence_at_long_wavelengths": 0.006, "birefringence_at_589_nm": 0.009, "abbe_number": 33, "onset_of_direct_absorption_at_1_per_μm_eV": 4.56, "onset_above_band_gap_eV": 0.51, "onset_of_direct_absorption_at_10_per_μm_eV": 5.55, "direct_absorption_at_589_nm_per_μm": 0, "efficiency_of_an_ideal_solar_cell_0.5_μm_thick_by_direct_absorption_percent": 0.0}, "structure": {"cell": {"a": 7.625, "c": 5.421}, "sites": [["Na", "4b", 0, 0.5, 0], ["Na", "8c", 0.1989, 0.1989, 0.1044], ["Hf", "2a", 0, 0, 0.6576], ["O", "2a", 0, 0, 0.2946], ["O", "8d", 0.2633, 0, 0.7598]], "relaxed_in": "r²SCAN", "starting_structure": "a calculated one, made by putting other elements into a structure from the Materials Project or the Crystallography Open Database and relaxing it with the learned potential PET-OMat"}, "ground_state": {"method": "r²SCAN", "program": "dft", "energy_above_hull_meV_per_atom": 15, "magnetic_order": "none"}, "notes_on_the_results": {"notes": ["Every transition is moved up by 0.92 eV, which makes the least direct gap 4.05 eV, as in HSE06. That is also its band gap.", "The transition across r²SCAN's least direct gap, at Γ, is forbidden or nearly so: its Kane energy 2|p|²/m is under 0.01 eV. The first transition at that point whose mean Kane energy is 1 eV or more lies 0.49 eV higher.", "Direct absorption that is under 1 per μm, but can still matter in a thick piece, begins at the least direct gap of 4.05 eV.", "Some polarisation reaches 1 per μm at 4.55 eV, and at 5.23 eV all of them do, a spread of 0.68 eV. By axis, it is first reached at 4.55 eV across c and 5.23 eV along c.", "Up to 11 eV, the mean ε₂, smoothed by 0.1 eV, has peaks of 3.5 at 7.6 eV and 5.3 at 8.5 eV.", "The onsets share the error of HSE06's gap. In our tests on crystals other than halides to which it gave 4 to 6 eV, HSE06 missed 14 measured band gaps by 0.4 eV on average, nearly always too narrow, and 28 edges of absorption by as much, either way."]}, "run_times": {"this_property": ["HSE06 single point with band energies (12 atoms, 45 k-points, bands at 4 k-points): 15 s on 16 vCPUs (AMD EPYC).", "r²SCAN single point with independent-particle optics (12 atoms, 96 k-points, 48-point k-mesh for the optics, 96 bands, k·p interpolation between the k-points): 62 s on 4 vCPUs (Intel Xeon).", "r²SCAN single point with independent-particle optics (12 atoms, 96 k-points, 1 k-point for the optics, 24 empty bands): 22 s on 4 vCPUs (Intel Xeon).", "Together these used 9.6 vCPU-minutes."]}}